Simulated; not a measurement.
{"formula": "LaCu3Fe4O12", "space_group": "Im-3", "property": "Raman spectrum", "method": {"name": "harmonic modes at Γ, from force constants by displacements in r²SCAN+U", "program": "The DFT code, with our own scripts for the modes and their symmetries", "known_error": "In our tests on 11 magnets with a gap, ten of them with a U, half of 62 measured Raman lines were met within 1.2%, and nine in ten within 3.8%."}, "notes": ["Only a few kinds of bond are examined in naming a mode's motion, so it may also stretch others.", "Scattering by magnons is left out.", "The remaining notes are on the crystal's structure and ground state.", "The measured crystal that matches it was made under high pressure, and may be only metastable at normal pressure.", "In our tests on oxides, the gap in r²SCAN with a U missed measured ones by 0.5 eV on average, and was about as often too wide as too narrow.", "r²SCAN+U can choose the wrong magnetic order, or give one to a crystal that really has none."], "values": {"lines_allowed_by_symmetry": 8, "strongest_line_cm-1": null, "strongest_line_percent_of_area": null, "strongest_line_efficiency_1e-9_per_cm_per_sr": null, "total_efficiency_1e-9_per_cm_per_sr": null, "lines": [{"frequency_cm-1": 258, "symmetry": "Tg", "kinetic_energy_and_motion": "O 100%"}, {"frequency_cm-1": 364, "symmetry": "Eg", "kinetic_energy_and_motion": "O 100%"}, {"frequency_cm-1": 413, "symmetry": "Tg", "kinetic_energy_and_motion": "O 100%"}, {"frequency_cm-1": 468, "symmetry": "Ag", "kinetic_energy_and_motion": "O 100%"}, {"frequency_cm-1": 473, "symmetry": "Tg", "kinetic_energy_and_motion": "O 100%; stretches Cu–O"}, {"frequency_cm-1": 555, "symmetry": "Ag", "kinetic_energy_and_motion": "O 100%; stretches Cu–O"}, {"frequency_cm-1": 575, "symmetry": "Tg", "kinetic_energy_and_motion": "O 100%"}, {"frequency_cm-1": 587, "symmetry": "Eg", "kinetic_energy_and_motion": "O 100%; stretches Cu–O"}], "optical_modes_by_where_symmetry_allows_them": {"Raman": "2Ag + 2Eg + 4Tg", "infrared": "11Tu", "neither Raman nor infrared": "2Au + 2Eu"}}, "structure": {"cell": {"a": 7.425}, "sites": [["La", "2a", 0, 0, 0], ["Cu", "6b", 0, 0.5, 0.5], ["Fe", "8c", 0.25, 0.25, 0.25], ["O", "24g", 0, 0.1673, 0.313]], "relaxed_in": "r²SCAN+U (U = 2.5 eV on Fe)", "starting_structure": "a measured one from the Crystallography Open Database"}, "ground_state": {"method": "r²SCAN+U", "program": "dft", "energy_above_hull_meV_per_atom": 0, "magnetic_order": "antiferromagnetic"}, "notes_on_the_results": {"notes": ["The lines' areas aren't calculated. The DFT code gives a magnet's only in a GGA, and in PBEsol without a U this one has no gap, or almost none.", "A separate calculation of its harmonic spectrum, by frozen waves, found no imaginary mode at its own wavevectors."]}, "run_times": {"this_property": ["r²SCAN+U finite-difference Γ-point phonons with their ground state (40 atoms, 54 k-points, spin-polarised): 20 min on 16 vCPUs (AMD EPYC).", "PBEsol single point (40 atoms, 3×3×3 k-mesh, spin-polarised): 21 s on 4 vCPUs (AMD EPYC).", "Together these used 5.4 vCPU-hours."]}}